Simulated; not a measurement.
{"formula": "Co3(AsO4)2·8H2O", "space_group": "C2/m", "property": "relaxed structure and formation energy", "method": {"name": "r²SCAN+U+rVV10 (U = 2.3 eV on Co)", "program": "dft", "known_error": "On oxides and halides with a U in our tests, it missed measured formation enthalpies by 0.03 eV per atom and volumes by 2% on average. Its competing phases and elements may have used any of our builds. Put on one zero, their energies agreed within 0.13 meV per atom in nine of ten, but about one magnetic run in fifty ended in another state."}, "notes": ["A learned potential took the relaxation's first steps, and DFT finished it. No distortion of lower symmetry was looked for, except any that an order of spins or orbitals brings, so the crystal may be unstable against one.", "The hull is built from a list of measured and predicted phases of these elements, in the same method. Most of those were relaxed by a learned potential and then loosely by DFT, which in a few left the potential's cell as it was.", "The energies of the metals with a U, and of O₂, F₂ and Cl₂, each have a shift that is fitted to measured formation enthalpies.", "The formation energy leaves out zero-point energy, which matters with so much hydrogen.", "A label such as Co1 counts that element's sites, in the structure's order.", "Our list of phases has no other structure of this formula, so none was compared.", "The relaxed crystal is itself among the listed phases, one from the Materials Project.", "In our tests on oxides, the gap in r²SCAN with a U missed measured ones by 0.5 eV on average, and was about as often too wide as too narrow.", "r²SCAN+U+rVV10 can choose the wrong magnetic order, or give one to a crystal that really has none."], "caution": "Some of these results are doubtful; see the notes after them.", "values": {"formation_energy_eV_per_atom": -1.222, "energy_above_hull_meV_per_atom": 0, "band_gap_eV": 3.33, "gap_is_direct": true, "least_direct_gap_eV": 3.33, "density_g_per_cm3": 3.27, "volume_Å3_per_atom": 8.22, "magnetic_order": "ferrimagnetic", "kind_of_order_is_decided_in_this_method": false, "net_moment_μB_per_formula_unit": 3.0, "dimensions_of_bonding": 2, "is_polar": false, "nearest_neighbours_Å": {"H–O": 0.98, "As–O": 1.69, "Co–O": 2.02}, "neighbours": {"Co1 and Co2": "6 O at 2.02 to 2.16 Å [CoO₆ octahedron, angles 84 to 94°]", "H1, H3 and H4": "1 O at 0.98 to 0.99 Å, facing 1 O at 1.75 to 1.85 Å (O–H···O 159 to 169°)", "H2": "1 O at 0.99 Å, facing 1 O at 1.70 Å (O–H···O 167°)", "As": "4 O (3 at 1.69 and 1 at 1.72 Å) [AsO₄ tetrahedron, angles 105 to 118°]", "O1": "2 H at 1.70 Å (bonded to other atoms), 1 As at 1.72 Å and 1 Co at 2.02 Å (As–O–Co 120°)", "O2": "1 As at 1.69 Å and 2 Co at 2.07 Å", "O3 and O4": "2 H at 0.98 to 0.99 Å (106 to 108° apart) and 1 Co at 2.10 to 2.16 Å", "O5": "1 As at 1.69 Å and 1 Co at 2.10 Å (As–O–Co 119°)"}, "shortest_distances_of_other_pairs_Å": {"Co–Co": 3.09}, "lowest_mixture_of_other_formulas": [{"formula": "H2O", "space_group": "R-3", "share_of_atoms": 0.649, "formation_energy_eV_per_atom": -1.085, "structure_is_from": "the Materials Project"}, {"formula": "Co3(AsO4)2", "space_group": "P2_1/c", "share_of_atoms": 0.351, "formation_energy_eV_per_atom": -1.419, "structure_is_from": "the Materials Project"}], "energy_above_that_mixture_meV_per_atom": -20}, "measured": ["Measured: density 3 g/cm³ (monoclinic, 298 K).", "Measured: density 3.178 g/cm³ (monoclinic, 288 K).", "Measured: density 3 g/cm³ (erythrite)."], "structure": {"cell": {"a": 10.19, "b": 13.077, "c": 4.734, "beta": 105.23}, "sites": [["Co", "2a", 0, 0, 0], ["Co", "4g", 0, 0.382, 0], ["H", "8j", 0.0339, 0.2115, 0.2807], ["H", "8j", 0.1244, 0.0816, 0.6401], ["H", "8j", 0.125, 0.2942, 0.487], ["H", "8j", 0.1881, 0.1319, 0.9496], ["As", "4i", 0.3167, 0, 0.3741], ["O", "4i", 0.149, 0, 0.3796], ["O", "4i", 0.4064, 0, 0.7287], ["O", "8j", 0.1001, 0.1157, 0.8069], ["O", "8j", 0.0993, 0.2668, 0.2867], ["O", "8j", 0.157, 0.3891, 0.7881]], "relaxed_in": "r²SCAN+U+rVV10 (U = 2.3 eV on Co)", "before_relaxation": {"source": "a calculated one from the Materials Project", "space_group": "C2/m", "cell": {"a": 10.309, "b": 13.492, "c": 4.769, "beta": 104.55}, "sites": [["Co", "2a", 0, 0, 0], ["Co", "4g", 0, 0.3837, 0], ["H", "8j", 0.0407, 0.2147, 0.2828], ["H", "8j", 0.1189, 0.0777, 0.6446], ["H", "8j", 0.1265, 0.299, 0.4864], ["H", "8j", 0.1819, 0.1265, 0.9549], ["As", "4i", 0.3158, 0, 0.3778], ["O", "4i", 0.1489, 0, 0.3975], ["O", "4i", 0.4121, 0, 0.7284], ["O", "8j", 0.0942, 0.1109, 0.8144], ["O", "8j", 0.0995, 0.2725, 0.2853], ["O", "8j", 0.1616, 0.3901, 0.7922]]}}, "notes_on_the_results": {"notes": ["Through its 6 O, Co1 shares corners with 2 As. Through its 6 O, Co2 shares an edge with 1 Co, and corners with 4 As. Through its 4 O, As shares corners with 5 Co.", "The strongest bonds, judged by their lengths, form layers, and the shortest contact between those is H–O at 1.82 Å. Between atoms other than H it is O–O at 2.78 Å.", "The formation energy is relative to Co's fitted energy, H₂ molecules, grey As and O₂'s fitted energy.", "The magnetic order is undecided, since the lowest states are too close to rank with confidence.", "Occupations of the d shells' natural orbitals, out of 1 for each spin, with U = 2.3 eV on Co: Co1, majority 1.00 × 4, 0.99 and minority 1.00, 0.99, 0.13, 0.09, 0.04; Co2, majority 1.00 × 3, 0.99 × 2 and minority 0.99 × 2, 0.11, 0.10, 0.03.", "The electrons with a U may settle in several states, and this is the lowest that a search found in this cell.", "The band gap is direct, at the zone-boundary point k = (1, 0, −0.5). Both edges of the gap belong to the minority spin. The conduction bands are as low at the zone-boundary point k = (0.5, 0.5, −0.5), to within 0.01 eV. Here k is in the reciprocal axes of the conventional cell."]}, "run_times": {"relaxation_and_ground_state": ["The learned potential PET-OMat, first guess at the structure, which DFT may not use (37 atoms): 17 s on 4 vCPUs (AMD EPYC).", "r²SCAN+U+rVV10 single point, 11 runs (spin-polarised): from 10 s (37 atoms, 24 k-points, light settings) to 33 s (74 atoms, 12 k-points, light settings) on 16 vCPUs (Intel Xeon), summing to 3.8 min.", "r²SCAN+U+rVV10 single point, 8 runs: from 15 s (37 atoms, 24 k-points, light settings) to 60 s (74 atoms, 12 k-points, spin-polarised, light settings) on 4 vCPUs, summing to 4.4 min.", "r²SCAN+U+rVV10 single point, 4 runs (74 atoms, 12 k-points, spin-polarised, light settings): 4 s each on one H100 GPU, summing to 17 s.", "r²SCAN+U+rVV10 search for the lowest filling of the orbitals, 2 runs (37 atoms, 12 k-points, spin-polarised, light settings): 85 s to 3.2 min each on 4 vCPUs (Intel Xeon).", "r²SCAN+U+rVV10 relaxation, 4 runs (spin-polarised): from 48 s (37 atoms, 36 k-points, 10 steps) to 2.4 min (37 atoms, 160 k-points, 5 steps) on 16 vCPUs (Intel Xeon), summing to 6.3 min.", "r²SCAN+U+rVV10 relaxation (37 atoms, 144 k-points, spin-polarised, 2 steps): 5 s on one H100 GPU.", "r²SCAN+U+rVV10 single point with band energies, 2 runs (37 atoms, 160 k-points, spin-polarised): 80 s (bands at 30 k-points) and 2.1 min (bands at 92 k-points) on 16 vCPUs (Intel Xeon).", "Together these used 4.2 vCPU-hours and 22 s of an H100."]}}